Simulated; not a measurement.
{"formula": "SrZn3Sb3", "space_group": "R-3", "property": "orbital make-up of the electronic states", "method": {"name": "r²SCAN+rVV10, with Löwdin's projections of the states", "program": "our DFT code", "known_error": "In our tests on 61 crystals, our DFT code and VASP agreed within 0.05 eV on a centre and 1 point on a share nine times in ten, but another choice of orbitals often changes a share by 10 to 60% of itself, and typically moves a centre by 0.1 eV, or by 0.3 for an early metal's d and 0.7 for a metal's p."}, "notes": ["Our DFT code projects the states on free atoms' orbitals, made orthogonal by Löwdin's method, and our own script averages over energy, so counts and shares are approximate.", "A shell's centre is the mean energy of the middle 80% of its filled states, over all its element's atoms, and its marks are the means around their 10% and 90% points. Its count includes its share of the bonds, so a formally empty shell has one too.", "In our tests against measurement (in arXiv:1505.05245 and arXiv:2007.11150), r²SCAN put the d states of Zn and Cd 1.6 to 3.2 eV too high.", "Energies are from the Fermi level, and states are counted down to −17 eV. A shell may have gaps between its marks, so its centre is a mean and needn't be a level. Weight in a distant band can pull a mark far out, and the centre too.", "Densities of states are of both spins, and are converged to about 5%, except beside narrow peaks and in dips. Those at the Fermi level are averaged over about 0.1 eV, so beside a steep edge they take in its tail.", "The rest of the states lies in shells that aren't named, such as most elements' outer s, or in no orbital, as between the atoms. Most metals' empty p shells aren't projected on, so their neighbours' counts and shares take in part of that weight.", "The empty d shell of Sr is projected on for the shares, and not for the counts.", "The d shell of Sr is wide enough to take in part of the neighbours' states, so its weight at the Fermi level can be too high.", "These states are calculated without spin–orbit coupling, which would split Sb 5p."], "structure": {"cell": {"a": 7.494, "c": 23.733}, "sites": [["Sr", "6c", 0, 0, 0.1661], ["Zn", "18f", 0.0011, 0.3463, 0.6297], ["Sb", "18f", 0.0013, 0.3202, 0.411]], "relaxed_in": "r²SCAN+rVV10", "starting_structure": "a calculated one from the Alexandria database"}, "values": {"filled_shells": {"Zn 3d": {"electrons_per_atom": 10.0, "centre_eV": -7.13, "lower_mark_eV": -7.3, "upper_mark_eV": -6.9}, "Sb 5s": {"electrons_per_atom": 1.8, "centre_eV": -8.98, "lower_mark_eV": -10.2, "upper_mark_eV": -4.7}, "Sb 5p": {"electrons_per_atom": 4.5, "centre_eV": -2.11, "lower_mark_eV": -4.8, "upper_mark_eV": -0.5}}, "states_at_the_fermi_level_per_eV_per_atom": 0.31, "mean_states_per_eV_per_atom_in_ranges_from_the_fermi_level": {"−1.5 to 0 eV": 0.61, "−0.3 to 0 eV": 0.4, "0 to 0.3 eV": 0.24, "0 to 1.5 eV": 0.095}, "shares_at_the_fermi_level_percent": {"Sb 5p": 85, "Sr 4d": 6, "Zn 3d": 3, "Sb 5s": 1, "the rest": 6}, "states_at_the_fermi_level_per_eV_per_atom_of_its_element": {"Sr 4d": 0.12, "Zn 3d": 0.019, "Sb 5s": 0.009, "Sb 5p": 0.61}}, "ground_state": {"method": "r²SCAN+rVV10", "program": "our DFT code", "energy_above_hull_meV_per_atom": 71, "magnetic_order": "none"}, "notes_on_the_results": {"notes": ["Within 1.5 eV of the Fermi level the density of states, per eV and atom and averaged over about 0.1 eV, is highest (0.85) at −0.95 eV. It stays above half of that from −1.78 to −0.18 eV, which reaches beyond those 1.5 eV. Unaveraged, it is under 0.002, as in a gap or a very light band, from about +1.02 to +1.47 eV."]}, "run_times": {"this_property": ["Our DFT code, r²SCAN+rVV10 single point with density of states, 2 runs (14 atoms, 6×6×6 k-mesh, 11×11×11 k-mesh for the density of states): 77 s to 2.9 min each on 16 vCPUs (Intel Xeon).", "Of these, the runs added for the analysis of the shells (methods run: r²SCAN+rVV10) used 46 vCPU-minutes.", "Of these, the runs added for the analysis of the Fermi level (methods run: r²SCAN+rVV10) used 21 vCPU-minutes.", "A calculation may also rest on runs that weren't added for it."]}}